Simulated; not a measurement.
{"formula": "Sc3Rh2Ir", "space_group": "P-3m1", "property": "Bader charges", "method": {"name": "r²SCAN, with Bader's analysis of the density", "program": "our DFT code", "known_error": "In our tests on over 100 crystals, our DFT code's and VASP's mean charges of an element differed by 0.01 e in the median, and by about 0.3 e at most, in perchlorates, where our DFT code's match a calculation with all the electrons."}, "notes": ["Sites are numbered by element in the order of the structure's list, and are given only where an element's atoms differ by 0.05 e or more.", "A Bader charge is not an oxidation state: in a salt it's usually smaller, and in an alloy it also counts how the atoms share the space.", "Our own script averages the atoms' charges, and gives any maximum of the density on a bond between two like atoms of a non-metal or metalloid to those atoms.", "Electrons between the atoms, as in an electride, count as an atom's unless the density has a maximum there.", "The values leave out spin–orbit coupling."], "values": {"mean_charges_e": {"Sc": 1.6, "Rh": -1.42, "Ir": -1.95}, "charges_of_unlike_sites_e": {"Rh1": -1.29, "Rh2": -1.55, "Rh3": -1.42}, "mean_basin_volumes_Å3": {"Sc": 9.9, "Rh": 22.2, "Ir": 25.4}}, "structure": {"cell": {"a": 4.543, "c": 11.112}, "sites": [["Sc", "2c", 0, 0, 0.2496], ["Sc", "2d", "1/3", "2/3", 0.0834], ["Sc", "2d", "1/3", "2/3", 0.5837], ["Rh", "1a", 0, 0, 0], ["Rh", "1b", 0, 0, 0.5], ["Rh", "2d", "1/3", "2/3", 0.3342], ["Ir", "2d", "1/3", "2/3", 0.8331]], "relaxed_in": "r²SCAN", "starting_structure": "a calculated one from the Alexandria database"}, "ground_state": {"method": "r²SCAN", "program": "our DFT code", "energy_above_hull_meV_per_atom": 1, "magnetic_order": "none"}, "run_times": {"this_property": ["Our DFT code, r²SCAN single point with Bader charges (12 atoms, 605 k-points): 40 s on 4 vCPUs (AMD EPYC)."]}}